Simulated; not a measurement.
{"formula": "ZrTaSb", "space_group": "I4/mmm", "property": "Mössbauer parameters", "of": {"nucleus": "121Sb"}, "method": {"name": "r²SCAN", "program": "dft", "known_error": "In our tests its isomer shifts missed 16 measured ones by 0.5 mm/s on average, and its quadrupole couplings missed 83 measured ones of various elements, three of them Sb's, by 10% in the median."}, "notes": ["The parameters are for atoms at rest. Velocities are for the γ ray of 37.13 keV. The coupling is eQVzz, for the ground level's tabulated quadrupole moment Q of −543 mb (Stone, IAEA, INDC(NDS)-0833, 2021).", "The isomer shift is against InSb, from the density at the nucleus by a straight line that is fitted to the measured shifts of 16 sites. In our tests that line put InSb itself at +0.47 mm/s, and not at zero. How well it ranks similar crystals hasn't been tested.", "Spin–orbit coupling is left out, which can move the gradients at and beside Ta and Sb. In our tests it moved some heavy elements' by next to nothing, and Bi's in Bi₂Se₃ by over half."], "caution": "Some of these results are doubtful; see the notes after them.", "structure": {"cell": {"a": 4.115, "c": 14.929}, "sites": [["Zr", "4e", 0, 0, 0.1646], ["Ta", "4c", 0, 0.5, 0], ["Sb", "4e", 0, 0, 0.3613]], "relaxed_in": "r²SCAN", "starting_structure": "a calculated one, made by putting other elements into a structure from the Materials Project or the Crystallography Open Database and relaxing it with the learned potential PET-OMat"}, "values": {"sites": {"Sb": {"isomer_shift_mm_per_s": 2.62, "quadrupole_coupling_mm_per_s": -0.03}}}, "ground_state": {"method": "r²SCAN", "program": "dft", "energy_above_hull_meV_per_atom": 13, "magnetic_order": "none"}, "notes_on_the_results": {"notes": ["At Sb, a coarser mesh of k-points changes the quadrupole coupling by 0.01 mm/s.", "So its gradient, in 10²¹ V/m², isn't given as a value: Vzz = +0.073 along c (towards a neighbouring Zr) and η = 0.", "By Löwdin's projections, Sb's valence shell holds 1.44 s and 3.71 p electrons, of which the p orbital along the axis of Vzz holds 1.25 electrons, and the two across it 1.23 each on average. These counts move charge from anions to cations, so they compare only between sites with like neighbours, and to about 0.03 electron. In our tests an imbalance of under 0.2 electron followed the gradient poorly. In a few test crystals an s electron was worth about −19 mm/s of shift, and a p electron +1."]}, "run_times": {"this_property": ["r²SCAN single point with electric field gradients (6 atoms, 3,087 k-points): 8 s on 16 vCPUs (AMD EPYC).", "r²SCAN single point with electric field gradients (6 atoms, 1,728 k-points): 22 s on 4 vCPUs (AMD EPYC).", "r²SCAN single point (6 atoms, 800 k-points): 19 s on 4 vCPUs (AMD EPYC).", "Together these used 4.9 vCPU-minutes."]}}